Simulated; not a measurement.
{"formula": "Ba2EuCmO6", "space_group": "Fm-3m", "property": "electric field gradients and quadrupole couplings", "method": {"name": "r²SCAN", "program": "dft", "known_error": "In our tests on 74 crystals, none a known magnet or with a U, 83 quadrupole couplings lay typically 10% from the measured ones, but small ones can be far off, and in four salts with nearly degenerate d orbitals Fe's Mössbauer splittings were mostly 1.6 to 3 times too large."}, "notes": ["The gradients are for atoms at rest. Vzz is the tensor's principal value of largest size. A coupling is the size of eQVzz/h, for the isotope's tabulated quadrupole moment Q (Stone, IAEA, INDC(NDS)-0833, 2021).", "Spin–orbit coupling is left out, which can move the gradients at and beside Eu and Cm. In our tests it moved some heavy elements' by next to nothing, and Bi's in Bi₂Se₃ by over half.", "The remaining notes are on the crystal's structure and ground state.", "Nearly all the compounds of Cm from which the hull is built are copies of like elements' compounds, so a missing competing phase is likelier than usual.", "r²SCAN puts Eu's filled 4f levels too high, which narrows the gap of a compound of divalent Eu or closes it, and its volume can be 5% too small. It also binds trivalent Eu too weakly, by about 0.6 eV for each Eu atom beyond its usual error, in our test against measurement.", "Beside the open 4f shell of trivalent Ce, Eu or Yb, the gap in r²SCAN usually opens at the 4f levels, and was 4 to 8 times too narrow in our tests on five oxides.", "With spin–orbit coupling a gap in r²SCAN is usually too narrow, so it needn't be nearer the real one than the gap without.", "r²SCAN can choose the wrong magnetic order, or give one to a crystal that really has none."], "caution": "The crystal's structure or ground state is in some doubt; see the notes after the results.", "structure": {"cell": {"a": 8.758}, "sites": [["Ba", "8c", 0.25, 0.25, 0.25], ["Eu", "4a", 0, 0, 0], ["Cm", "4b", 0.5, 0.5, 0.5], ["O", "24e", 0.2547, 0, 0]], "relaxed_in": "r²SCAN", "starting_structure": "a guess, made by putting other elements into another crystal's structure, with its cell estimated from like compounds, by learned potentials and a fit to DFT's volumes"}, "values": {"sites": {"Ba": {"Vzz_1e21_V_per_m2": -0.94, "asymmetry": 0.0, "isotope": "137Ba", "quadrupole_coupling_size_MHz": 5.38, "highest_NQR_line_MHz": 2.69}, "Eu": {"Vzz_1e21_V_per_m2": null}, "Cm": {"Vzz_1e21_V_per_m2": null}, "O": {"Vzz_1e21_V_per_m2": 4.18, "asymmetry": 0.0, "Vzz_axis": "along ⟨100⟩ (along its bonds to Cm and Eu)", "isotope": "17O", "quadrupole_coupling_size_MHz": 2.59, "highest_NQR_line_MHz": 0.777}}}, "ground_state": {"method": "r²SCAN", "program": "dft", "energy_above_hull_meV_per_atom": 15, "magnetic_order": "ferromagnetic", "kind_of_order_is_decided_in_this_method": false}, "notes_on_the_results": {"notes": ["In 10²¹ V/m², Vzz comes out as +2.89 (asymmetry 0.00) at Eu. That isn't given as a value, since the f shell isn't half full, and this calculation can't be relied on for which of its orbitals are filled.", "In 10²¹ V/m², Vzz comes out as +16.1 (asymmetry 0.00) at Cm. That isn't given as a value, since the f shell may be partly filled, and this calculation can't be relied on for which of its orbitals are filled.", "Among the atoms of O, Vzz lies along 3 different directions.", "By Löwdin's projections, O's p orbital along the axis of Vzz holds 1.48 electrons, and the two across it 1.67 each on average. These counts move charge from anions to cations, so they compare only between sites with like neighbours, and to about 0.03 electron. In our tests an imbalance of under 0.2 electron followed the gradient poorly.", "The gradients are those of the magnetic state, whose order, uneven filling of the orbitals or slight distortion can give a site a gradient or an asymmetry that the structure's symmetry forbids. Where it makes a site's atoms differ, the largest is given. Vzz runs from +2.46 to +4.18 at O. An NQR line leaves out the hyperfine field of that order, which would split it.", "The remaining notes are on the crystal's structure and ground state.", "Its Eu has a moment of about 6 μB, which marks it as trivalent, or nearly so. The real trivalent ion has no moment in its ground state, since its orbital moment, which is left out here, cancels its spin. r²SCAN also puts its one empty majority-spin 4f level at or just above the Fermi level, which closes any real gap or makes it far too narrow.", "A distortion to a lower symmetry strains the crystal by up to 0.6% and shifts atoms by up to 0.05 Å, which is averaged out in the structure that is given."]}, "run_times": {"this_property": ["r²SCAN single point with electric field gradients (40 atoms, 128 k-points, spin-polarised): 93 s on 16 vCPUs (AMD EPYC).", "r²SCAN single point (40 atoms, 128 k-points, spin-polarised): 4.7 min on 16 vCPUs (Intel Xeon).", "Together these used 99 vCPU-minutes."]}}